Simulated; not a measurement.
{"subject": "A step of wet etching: the Si–F bond of Si(OH)₃–F, attacked in water by water, with no further water molecules", "context": "The molecule can be a dissolved product of etching. The etchant is met in rinses and every aqueous bath. Clusters and etchants are crossed systematically, so this needn't be a workable etch, and one step's rate isn't a film's etch rate.", "cluster_smiles": "O[Si:1](O)(O)[F:2]", "etchant_smiles": "[OH2:3]", "numbered_atoms": "1 is the centre, 2 leaves it, and 3 or an atom like it attacks. Protons on N, O, S and halogens are free to move, so the names are of the starting forms.", "total_charge": 0, "method": {"search": "A learned potential (OrbMol-v2), with a correction for the solvent that we fitted to DFT, searched at random for the complexes, intermediates and saddles, with protons passing directly or by way of the other molecules. It kept only paths on which the named etchant breaks the named bond, though a water may bind the centre too, and which leave the cluster's other bonds whole. So an attack by another of the molecules, on another bond or on a capping group may be faster. Most of that search ran on a quicker network that we taught to copy the potential, which then refined the lowest. All structures are closed shells, so no path by way of radicals, or of the solid's own electrons and holes, was searched.", "structures_and_vibrations": "B3LYP-D4 in PySCF, in a C-PCM continuum of water with SMD's radii (but at least 2 Å for metals), then converged the lowest candidates, followed each saddle downhill to both its ends by relaxations in short steps, and gave the vibrations, by differences of its forces. Its basis is def2-SVP on H to F, and def2-TZVP on heavier atoms without the main groups' f functions, with diffuse functions on N, chalcogens and halogens. Every structure, vibration and energy here is from DFT or beyond. ", "energies": "Final energies are single points by PySCF, in the def2-TZVPD basis with density fitting, in SMD's continuum of water at 25 °C, with SMD18's radii for Br and I and at least 2 Å for each metal. Elements past Kr have def2's scalar-relativistic core potentials, and there is no other relativity, no spin–orbit coupling and no counterpoise correction. The second continuum is C-PCM, with 1.2 times the van der Waals radii (1.32 Å for H, and at least 2.4 Å for metals) and no surface tensions. The values in a vacuum are on the same structures. There most ions with two or more negative charges don't bind their last electrons, which only the basis holds in. CCSD(T) is a composite estimate of its basis limit in a vacuum, with ωB97M-V's solvation energy added: Hartree–Fock in quadruple zeta, MP2's correlation extrapolated from triple and quadruple zeta (both by PySCF), and Psi4's DLPNO-CCSD(T) less its local MP2 in triple zeta, with its normal cut-offs, but for a tight one on pairs and looser ones on triples. The bases are jun-cc-pV(n+d)Z for H, B to F and Al to Cl, cc-pwCVnZ for the d block, and aug-cc-pwCVnZ less its highest diffuse shell for the heavier p block, with core potentials from Cu on. The d block's outer cores and the heavier p block's d shells are correlated, and other cores are frozen. On 14 small reactions of ours, the local approximation was 0.014 eV (0.6% of their mean size) from canonical CCSD(T) on average, and at most 0.04 eV (3%), and bound every complex a little too weakly.", "charges_and_bond_orders": "Charges, Wiberg's bond orders (both in intrinsic atomic orbitals) and frontier levels are ωB97M-V's in SMD. Atoms are numbered by their lines in that point's own structure, and angles are in degrees.", "free_energies": "A free energy adds to each method's energy the zero-point and thermal terms of a rigid rotor and harmonic oscillator, with Grimme's free-rotor entropy for soft modes, at 1 mol/L. Each state is the lowest arrangement that was found for it, with no symmetry number or entropy of conformers, so values are for one bond. Changes of conformer and of hydrogen bonds, the moves of protons away from an intermediate's centre or within the reactants' and products' complexes, and a metal's uptake of water are all taken to be fast.", "barriers_and_rates": "The barrier is the largest rise in free energy along the path, from the separate reactants, their complex, or any intermediate that is reached before that rise's top. B3LYP-D4, with estimated thermal terms, judges which minima off the path are so reached. But where such a minimum seemed deep enough to raise the barrier, and its way in lay within about 30 kJ/mol of that top, ωB97M-V at 25 °C settles it for all methods. Every method's barrier is along the path that is lowest by ωB97M-V, which needn't be its own lowest. Rates are Eyring's, with no tunnelling or recrossing. The continuum is that of pure water at 25 °C at every temperature, which is a rough stand-in for a hot or concentrated bath, and its own entropy is counted in the energy. Bringing molecules together costs a gas's entropy here, so a barrier from the separate reactants probably grows too fast with temperature, by roughly 15 kJ/mol in 100 K, and these rates give no reliable activation energy."}, "known_errors": "These calculations missed their check against measurements, in every method. On 31 measured rates of molecules in water, ωB97M-V's barriers are 13 kJ/mol (17%) off on average, which is over a hundredfold in rate. It orders 49 of 53 clearly different pairs of molecules' rates rightly, but its differences are about as far off as the measured ones are large. Against 19 etch rates of Si, Ge and their compounds, each taken as one site's barrier, it's 27 kJ/mol (30%) off, and orders only 16 of 21 clear pairs rightly, so it doesn't predict selectivities. Its 22 activation energies are 30 kJ/mol (51%) too low on average. No molecule tested an oxidation, fluoride's attack on Si, or any bond of Si or Ge but Si–O, and nothing tested HfO₂, ZrO₂, a low-k film or any III–V compound but AlN. In our own tests, three new searches in place of the one, with an earlier and less thorough way of following them up, moved 102 barriers by 4 kJ/mol (6%) on average, 13 of them by over 10, and by at most 26. Converging and vibrating the structures again in a triple-zeta basis on every atom moved 21 smaller cases' barriers by 1.2 kJ/mol (1.4%) on average, and by at most 4. The forces leave out the grid's response. Adding it, on a finer grid, moved 34 structures' free energies by 0.3 kJ/mol on average (0.4% of a typical barrier), and by at most 3.", "separate_reactants": {"about": "The zero of every level is the cluster alone at 1 mol/L, and the etchant together with its waters at 55.3 mol/L, each in the continuum.", "cluster": {"centre": "Si2", "centre's_charge": 2.03, "centre's_neighbours": [{"atoms": "Si2–F5", "group": "F, which leaves", "length_ang": 1.612, "bond_order": 0.62, "charge": -0.59, "hydrogen_bonds_accepted": 0}, {"atoms": "Si2–O1", "group": "OH", "length_ang": 1.621, "bond_order": 0.77, "charge": -0.91, "hydrogen_bonds_accepted": 0, "angle_from_the_leaving_atom": 109}, {"atoms": "Si2–O3", "group": "OH", "length_ang": 1.624, "bond_order": 0.77, "charge": -0.92, "hydrogen_bonds_accepted": 0, "angle_from_the_leaving_atom": 107}, {"atoms": "Si2–O4", "group": "OH", "length_ang": 1.617, "bond_order": 0.77, "charge": -0.91, "hydrogen_bonds_accepted": 0, "angle_from_the_leaving_atom": 111}], "highest_filled_eV": -11.903, "lowest_empty_eV": 0.567}, "etchant_with_its_waters": {"molecules": "H₂O", "highest_filled_eV": -11.678}}, "mechanism": "associative: the centre takes a new group, and the bond breaks afterwards", "lowest_path_found": [{"point": "the reactants' complex", "molecules": "SiH₃O₃F + H₂O", "free_energy_at_25_C_kJ_per_mol": {"ωB97M-V": 5.6, "PBE0-D3(BJ)": 2.6, "r²SCAN-D4": 2.0, "LC-ωPBE-D3(BJ)": 6.7, "CCSD(T)": 6.5, "ωB97M-V in C-PCM": 4.0}, "energy_without_thermal_terms_by_ωB97M-V_kJ_per_mol": -22.2, "centre": "Si2", "centre's_charge": 2.01, "centre's_neighbours": [{"atoms": "Si2–F5", "group": "F, which leaves", "length_ang": 1.612, "bond_order": 0.61, "charge": -0.59, "hydrogen_bonds_accepted": 0}, {"atoms": "Si2–O1", "group": "OH", "length_ang": 1.63, "bond_order": 0.76, "charge": -0.92, "hydrogen_bonds_accepted": 0, "angle_from_the_leaving_atom": 102}, {"atoms": "Si2–O3", "group": "OH", "length_ang": 1.609, "bond_order": 0.81, "charge": -0.94, "hydrogen_bonds_accepted": 0, "angle_from_the_leaving_atom": 111}, {"atoms": "Si2–O4", "group": "OH", "length_ang": 1.626, "bond_order": 0.77, "charge": -0.92, "hydrogen_bonds_accepted": 0, "angle_from_the_leaving_atom": 109}]}, {"point": "saddle 1", "what": "Between the two ends of its descents, Si2–O6 forms.", "unstable_mode_per_cm": "115i", "that_mode_mostly_changes": ["Si2–O6"], "free_energy_at_25_C_kJ_per_mol": {"ωB97M-V": 34.1, "PBE0-D3(BJ)": 38.0, "r²SCAN-D4": 33.9, "LC-ωPBE-D3(BJ)": 39.4, "CCSD(T)": 38.2, "ωB97M-V in C-PCM": 34.1}, "energy_without_thermal_terms_by_ωB97M-V_kJ_per_mol": 6.2, "note": "By ωB97M-V, with the thermal terms, it lies under a neighbouring minimum, and so is no barrier from that side.", "centre": "Si2", "centre's_charge": 1.99, "centre's_neighbours": [{"atoms": "Si2–F5", "group": "F, which leaves", "length_ang": 1.634, "bond_order": 0.59, "charge": -0.6, "hydrogen_bonds_accepted": 0}, {"atoms": "Si2–O1", "group": "OH", "length_ang": 1.633, "bond_order": 0.75, "charge": -0.91, "hydrogen_bonds_accepted": 0, "angle_from_the_leaving_atom": 103}, {"atoms": "Si2–O3", "group": "OH", "length_ang": 1.632, "bond_order": 0.75, "charge": -0.91, "hydrogen_bonds_accepted": 0, "angle_from_the_leaving_atom": 104}, {"atoms": "Si2–O4", "group": "OH", "length_ang": 1.634, "bond_order": 0.75, "charge": -0.92, "hydrogen_bonds_accepted": 0, "angle_from_the_leaving_atom": 103}, {"atoms": "Si2–O6", "group": "OH₂", "length_ang": 2.576, "bond_order": 0.11, "charge": -0.76, "hydrogen_bonds_accepted": 0, "angle_from_the_leaving_atom": 179}]}, {"point": "intermediate 1", "what": "an adduct", "molecules": "SiH₅O₄F", "free_energy_at_25_C_kJ_per_mol": {"ωB97M-V": 37.2, "PBE0-D3(BJ)": 41.1, "r²SCAN-D4": 36.8, "LC-ωPBE-D3(BJ)": 40.2, "CCSD(T)": 42.4, "ωB97M-V in C-PCM": 40.0}, "energy_without_thermal_terms_by_ωB97M-V_kJ_per_mol": -6.0, "centre": "Si2", "centre's_charge": 1.95, "centre's_neighbours": [{"atoms": "Si2–F5", "group": "F, which leaves", "length_ang": 1.68, "bond_order": 0.54, "charge": -0.63, "hydrogen_bonds_accepted": 0}, {"atoms": "Si2–O1", "group": "OH₂", "length_ang": 2.012, "bond_order": 0.3, "charge": -0.68, "hydrogen_bonds_accepted": 0, "angle_from_the_leaving_atom": 178}, {"atoms": "Si2–O3", "group": "OH", "length_ang": 1.654, "bond_order": 0.72, "charge": -0.92, "hydrogen_bonds_accepted": 0, "angle_from_the_leaving_atom": 96}, {"atoms": "Si2–O4", "group": "OH", "length_ang": 1.657, "bond_order": 0.72, "charge": -0.92, "hydrogen_bonds_accepted": 0, "angle_from_the_leaving_atom": 96}, {"atoms": "Si2–O6", "group": "OH", "length_ang": 1.654, "bond_order": 0.72, "charge": -0.92, "hydrogen_bonds_accepted": 0, "angle_from_the_leaving_atom": 97}]}, {"point": "saddle 2", "what": "Between the two ends of its descents, Si2–F5 breaks and H10 moves from O6 to F5.", "unstable_mode_per_cm": "328i", "that_mode_mostly_changes": ["F5–H10"], "free_energy_at_25_C_kJ_per_mol": {"ωB97M-V": 130.0, "PBE0-D3(BJ)": 130.6, "r²SCAN-D4": 126.0, "LC-ωPBE-D3(BJ)": 130.7, "CCSD(T)": 142.2, "ωB97M-V in C-PCM": 132.6}, "energy_without_thermal_terms_by_ωB97M-V_kJ_per_mol": 91.9, "centre": "Si2", "centre's_charge": 1.96, "centre's_neighbours": [{"atoms": "Si2–F5", "group": "F, which leaves", "length_ang": 2.247, "bond_order": 0.2, "charge": -0.72, "hydrogen_bonds_accepted": 0}, {"atoms": "Si2–O1", "group": "OH", "length_ang": 1.626, "bond_order": 0.78, "charge": -0.9, "hydrogen_bonds_accepted": 0, "angle_from_the_leaving_atom": 83}, {"atoms": "Si2–O3", "group": "OH", "length_ang": 1.626, "bond_order": 0.78, "charge": -0.91, "hydrogen_bonds_accepted": 0, "angle_from_the_leaving_atom": 83}, {"atoms": "Si2–O4", "group": "OH", "length_ang": 1.638, "bond_order": 0.73, "charge": -0.92, "hydrogen_bonds_accepted": 0, "angle_from_the_leaving_atom": 168}, {"atoms": "Si2–O6", "group": "OH₂", "length_ang": 1.767, "bond_order": 0.49, "charge": -0.7, "hydrogen_bonds_accepted": 0, "angle_from_the_leaving_atom": 68}], "other_changing_bonds": [{"atoms": "F5–H10", "length_ang": 1.499, "bond_order": 0.16}, {"atoms": "O6–H10", "length_ang": 1.03, "bond_order": 0.62}]}, {"point": "the products' complex", "molecules": "SiH₄O₄ + HF", "free_energy_at_25_C_kJ_per_mol": {"ωB97M-V": 40.5, "PBE0-D3(BJ)": 35.8, "r²SCAN-D4": 38.4, "LC-ωPBE-D3(BJ)": 39.0, "CCSD(T)": 43.1, "ωB97M-V in C-PCM": 36.4}, "energy_without_thermal_terms_by_ωB97M-V_kJ_per_mol": 12.4, "centre": "Si2", "centre's_charge": 1.98, "centre's_neighbours": [{"atoms": "Si2–F5", "group": "FH, which leaves", "length_ang": 3.785, "bond_order": 0, "charge": -0.56, "hydrogen_bonds_accepted": 0}, {"atoms": "Si2–O1", "group": "OH", "length_ang": 1.652, "bond_order": 0.69, "charge": -0.86, "hydrogen_bonds_accepted": 1}, {"atoms": "Si2–O3", "group": "OH", "length_ang": 1.629, "bond_order": 0.77, "charge": -0.91, "hydrogen_bonds_accepted": 0}, {"atoms": "Si2–O4", "group": "OH", "length_ang": 1.629, "bond_order": 0.77, "charge": -0.91, "hydrogen_bonds_accepted": 0}, {"atoms": "Si2–O6", "group": "OH", "length_ang": 1.629, "bond_order": 0.76, "charge": -0.91, "hydrogen_bonds_accepted": 0}]}], "barrier": {"at_25_C_kJ_per_mol": {"ωB97M-V": 130.0, "PBE0-D3(BJ)": 130.6, "r²SCAN-D4": 126.0, "LC-ωPBE-D3(BJ)": 130.7, "CCSD(T)": 142.2, "ωB97M-V in C-PCM": 132.6}, "range_over_the_methods_kJ_per_mol": 16.2, "that_range_as_percent_of_ωB97M-V's_barrier": 12, "by_ωB97M-V_it_runs": "from the separate reactants to saddle 2", "its_parts_by_ωB97M-V_kJ_per_mol": {"energy_in_a_vacuum": 97.1, "the_continuum": -5.3, "zero_point_energy": 10.3, "thermal_enthalpy": -5.3, "minus_T_times_entropy": 33.1}, "the_same_rise_by_the_structures'_B3LYP-D4_kJ_per_mol": 131.3}, "rates": [{"celsius": 25, "barrier_by_ωB97M-V_kJ_per_mol": 130.0, "log10_of_the_rate_per_second_in_pure_water": {"ωB97M-V": -10.0, "PBE0-D3(BJ)": -10.1, "r²SCAN-D4": -9.3, "LC-ωPBE-D3(BJ)": -10.1, "CCSD(T)": -12.1, "ωB97M-V in C-PCM": -10.4}}, {"celsius": 80, "barrier_by_ωB97M-V_kJ_per_mol": 136.0, "log10_of_the_rate_per_second_in_pure_water": {"ωB97M-V": -7.2, "PBE0-D3(BJ)": -7.3, "r²SCAN-D4": -6.7, "LC-ωPBE-D3(BJ)": -7.4, "CCSD(T)": -9.0, "ωB97M-V in C-PCM": -7.6}}, {"celsius": 160, "barrier_by_ωB97M-V_kJ_per_mol": 144.6, "log10_of_the_rate_per_second_in_pure_water": {"ωB97M-V": -4.5, "PBE0-D3(BJ)": -4.6, "r²SCAN-D4": -4.0, "LC-ωPBE-D3(BJ)": -4.6, "CCSD(T)": -6.0, "ωB97M-V in C-PCM": -4.8}}], "net_reaction": {"about": "That bond's reaction with the neutral reagent, between separate molecules in the continuum with no explicit water, each at 1 mol/L but for water, which is pure. Against eight measured equilibria, ωB97M-V's net reactions are 28 kJ/mol (109%) too favourable for the four in which HF replaces a borate's OH, and 6 (47%) off on average for the rest. Against the NBS tables (Wagman et al., J. Phys. Chem. Ref. Data 11, Suppl. 2, 1982), ωB97M-V in SMD hydrates a lone HF 14 kJ/mol (43%) too weakly, and a water 4 kJ/mol (16%) too strongly, which by itself makes the side with HF too high.", "smiles": "O + O[Si](O)(O)F >> F + O[Si](O)(O)O", "free_energy_at_25_C_kJ_per_mol": {"ωB97M-V": 34.2, "PBE0-D3(BJ)": 32.8, "r²SCAN-D4": 36.2, "LC-ωPBE-D3(BJ)": 33.0, "CCSD(T)": 35.1, "ωB97M-V in C-PCM": 31.8}, "energy_without_thermal_terms_by_ωB97M-V_kJ_per_mol": 40.0}, "other_saddles_or_held_points": {"about": "These are the structures' own B3LYP-D4 energies, with no thermal terms, above the reactants' complex. None is on the paths above.", "list": [{"between": ["the reactants' complex", "the products' complex"], "is_a_saddle": true, "energy_kJ_per_mol": 158.1, "changing_bonds_ang": ["Si–F 2.52", "O–H 1.02", "F–H 1.52"]}]}, "starts_in_the_search": 15183, "series": ["Si–F, with OH or F on the centre, in which what changes is the number of F groups on the centre", "Si–F, with OH or OSiH₃ on the centre, in which what changes is the number of OSiH₃ groups on the centre", "Si(OH)₃–F with each etchant"], "structures_ang": {"the separate cluster": ["O -1.087 -1.129 0.441", "Si -0.142 0.113 -0.001", "O 1.451 -0.195 -0.054", "O -0.678 0.520 -1.471", "F -0.366 1.325 1.038", "H -0.945 -1.585 1.284", "H 1.980 -0.239 0.757", "H -0.212 1.190 -1.994"], "the reactants' complex": ["O 1.504 -0.045 -0.802", "Si 0.442 0.990 -0.125", "O -1.052 0.421 0.059", "O 0.271 2.401 -0.914", "F 1.124 1.271 1.308", "O -1.436 -2.070 0.909", "H 1.326 -0.396 -1.688", "H -1.189 -0.515 0.381", "H 1.059 2.918 -1.142", "H -0.960 -2.253 1.735", "H -1.090 -2.723 0.279"], "saddle 1": ["O 0.075 -1.465 -0.741", "Si 0.617 -0.054 -0.123", "O 0.684 -0.008 1.507", "O -0.005 1.289 -0.814", "F 2.187 -0.018 -0.576", "O -1.850 -0.169 0.609", "H -2.099 0.649 1.068", "H 1.531 0.257 1.899", "H 0.547 1.734 -1.476", "H 0.733 -2.029 -1.176", "H -2.420 -0.185 -0.176"], "intermediate 1": ["O -0.012 0.504 -1.589", "Si 0.029 -0.014 0.355", "O -1.100 1.189 0.479", "O -0.471 -1.504 -0.169", "F 0.082 -0.395 1.990", "O 1.630 0.375 0.202", "H -0.878 0.419 -2.024", "H -1.459 1.307 1.371", "H -0.599 -2.154 0.539", "H 0.623 0.037 -2.159", "H 2.154 0.236 1.004"], "saddle 2": ["O 0.381 -1.587 -0.703", "Si 0.219 -0.292 0.268", "O -0.793 -0.245 1.540", "O 1.721 -0.237 0.919", "F -1.684 -0.012 -0.895", "O 0.182 1.256 -0.583", "H -0.388 -1.755 -1.270", "H -1.734 -0.196 1.306", "H 1.892 0.387 1.639", "H -0.712 1.115 -1.075", "H 0.916 1.567 -1.147"], "the products' complex": ["O 1.021 -0.249 -0.434", "Si -0.324 0.509 0.154", "O -1.039 1.465 -0.954", "O 0.026 1.564 1.344", "F 1.465 -2.712 -0.714", "O -1.211 -0.776 0.619", "H 1.758 0.283 -0.775", "H -1.352 1.074 -1.783", "H 0.464 1.242 2.147", "H 1.284 -1.764 -0.602", "H -2.092 -0.635 0.998"]}, "run_times": ["search by a learned potential (OrbMol-v2) plus a model of solvation (11 atoms): 866 s on 16 vCPUs (Intel Xeon).", "convergence of saddles, with the descents to their ends, by B3LYP-D4 in C-PCM water, in PySCF, 3 runs (11 atoms): 121 to 329 s each on 4 vCPUs (AMD EPYC).", "relaxation of the lowest candidates by B3LYP-D4 in C-PCM water, in PySCF, 7 runs (2 to 11 atoms): 12 to 121 s each on 4 vCPUs (AMD EPYC).", "vibrations by B3LYP-D4 in C-PCM water, in PySCF, 9 runs (2 to 11 atoms): 7 to 240 s each on 4 vCPUs (AMD EPYC, Intel Xeon).", "def2-TZVPD single points in PySCF, in four functionals in SMD water, and in ωB97M-V also in C-PCM and a vacuum, 11 runs (2 to 11 atoms): 11 to 157 s each on 4 vCPUs (AMD EPYC, Intel Xeon).", "search by a learned potential (OrbMol-v2) plus a model of solvation, 4 runs (2 to 9 atoms): 10 to 208 s each on 4 vCPUs (AMD EPYC)."]}